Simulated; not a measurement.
{"material": "AlN with Mg on 25% of the cation sites and Ta on 12.5% of the cation sites, as a (0001) film at -3% biaxial strain", "wanted": "its permittivity, stiffness and piezoelectric constants", "series": ["AlN with 2n Mg on cation sites and n Ta on cation sites, in a cell of 48 formula units, as a film at -3% strain: the number n changes", "AlN with 12 Mg on cation sites and 6 Ta on cation sites, in a cell of 48 formula units, as a film: the strain changes"], "method": "Plane-wave PAW DFT in our DFT code, at 0 K, in a neutral periodic cell of 48 formula units, Al30Mg12Ta6N48, with a smooth cutoff centred at 570 eV (510 in HSE06). Structures were searched with the learned potential PET-MAD, and relaxed on the forces of r²SCAN+rVV10. The cations are in one fixed quasi-random arrangement. The film is a bulk cell with no surfaces, whose plane is held at this strain from the same composition's stress-free wurtzite phase (positive is tensile). Its height is free. Values in r²SCAN, PBEsol and LDA are each relaxed again in that functional, on its own lattice. Gaps are between the last filled and the first empty level on four k-points that include Γ, after a search for lower electronic states, and HSE06's are on the r²SCAN+rVV10 structures. Optical permittivities and Born charges are by perturbation theory, on k-points that our DFT code refines. The ions' harmonic response, the stiffness and the Berry phases are by finite differences on the k-point (¼, ¼, ¼).", "definitions": "Permittivities are relative and at fixed strain, stiffnesses are at fixed field, and piezoelectric constants are the proper ones. All are those of one domain, with no part from moving walls, hopping defects or a change of phase. Axis 3 is c, from a cation to the anion that it bonds along c, and the tensors are averaged about it. d33f = e33/C33 and e31f = e31 − e33·C13/C33 are a clamped film's, kt² = e33²/(e33² + ε₀·ε33·C33), and the sound speed is the longitudinal one at open circuit. Stiffnesses are the slopes of the stress in the strained state, and C13 is that of σ3. The effective polar frequency is that at which one vibration with all the Born charges' strength would give the ions' part of the permittivity. The shifts are means along axis 3, for a field or a strain along it, and linearity is tested only there. Coordinations are Hoppe's effective ones.", "known_errors": ["Mean errors of r²SCAN+rVV10 against measurements at room temperature, with marks that were set beforehand: undoped wurtzites' stiffness, 5% on 15 values (mark 10%); undoped wurtzites' piezoelectric constants, 17% on 6 values (mark 20%); undoped wurtzites' static permittivity, 8% on 5 values (mark 15%); AlScN's stiffness, 5% on 14 values (mark 10%) and 8% on 6 changes with doping (mark 50%); AlScN's piezoelectric constants e, 10% on 11 values (mark 20%) and 22% on 2 changes with doping (mark 50%); AlScN's piezoelectric constants d, 13% on 7 values (mark 30%); d33 in wurtzite alloys other than AlScN, 57% on 4 values (mark 30%), which misses; their gain in d33, 37% on 6 changes with doping (mark 50%); AlN alloys' coupling, 36% on 7 values (mark 30%) and 65% on 2 changes with doping (mark 50%), which misses; AlN alloys' sound speed, 6% on 5 values (mark 7%) and 20% on 3 changes with doping (mark 50%); AlN alloys' static permittivity, 19% on 8 values (mark 20%); wurtzites' optical permittivity, 12% on 11 values (mark 10%) and 37% on 5 changes with doping (mark 50%), which misses.", "For AlN and its alloys alone, the sizes were off by these amounts: static permittivity −35 to +15% (9 values); constants e −13 to +24% (14 values); constants d −22 to +28% (9 values); coupling −4 to +94% (7 values); stiffness −16 to +14% (19 values); optical permittivity −6 to −3% (3 values).", "Most alloys' measured values are films' or resonators', and laboratories differ by up to about half, so that error may not all be the method's. Strained films, GaN's piezoelectric constants and hosts other than AlN, GaN and ZnO weren't checked against measurements.", "Against denser k-meshes, in three alloys, the semilocal permittivities, stiffnesses and e33 moved by 0.2% at most, and the shears' e by under 2%.", "In 8 polar cells VASP, along our DFT code's patterns of shifts, differed on average by 12.6% in the ions' part of ε33, 1.2% in e33 and 0.3% in C33.", "In 12 nitride alloys, the standard deviation between two or three quasi-random arrangements was 0 to 8% in e33, 1 to 12% in d33f and 0 to 5% in ε33."], "phases": {"wurtzite": {"static_permittivity_33": {"r²SCAN+rVV10": 10.3, "r²SCAN": 10.31, "PBEsol": 11.1, "LDA": 10.95}, "static_permittivity_11": {"r²SCAN+rVV10": 8.62, "r²SCAN": 8.61, "PBEsol": 9.28, "LDA": 9.12}, "optical_permittivity_33": {"r²SCAN+rVV10": 5.09, "r²SCAN": 5.06, "PBEsol": 5.61, "LDA": 5.56}, "optical_permittivity_11": {"r²SCAN+rVV10": 4.74, "r²SCAN": 4.72, "PBEsol": 5.2, "LDA": 5.14}, "e33_C_per_m2": {"r²SCAN+rVV10": 1.26, "r²SCAN": 1.18, "PBEsol": 1.31, "LDA": 1.45}, "e31_C_per_m2": {"r²SCAN+rVV10": -0.7, "r²SCAN": -0.69, "PBEsol": -0.73, "LDA": -0.74}, "e15_C_per_m2": {"r²SCAN+rVV10": -0.52, "r²SCAN": -0.5, "PBEsol": -0.55, "LDA": -0.58}, "d33f_pm_per_V": {"r²SCAN+rVV10": 4.02, "r²SCAN": 3.77, "PBEsol": 4.54, "LDA": 4.83}, "e31f_C_per_m2": {"r²SCAN+rVV10": -1.16, "r²SCAN": -1.11, "PBEsol": -1.24, "LDA": -1.31}, "thickness_coupling_kt2_percent": {"r²SCAN+rVV10": 5.3, "r²SCAN": 4.6, "PBEsol": 5.7, "LDA": 6.7}, "C33_GPa": {"r²SCAN+rVV10": 313, "r²SCAN": 313, "PBEsol": 288, "LDA": 300}, "C11_GPa": {"r²SCAN+rVV10": 343, "r²SCAN": 343, "PBEsol": 316, "LDA": 330}, "C12_GPa": {"r²SCAN+rVV10": 160, "r²SCAN": 157, "PBEsol": 152, "LDA": 161}, "C13_GPa": {"r²SCAN+rVV10": 115, "r²SCAN": 112, "PBEsol": 112, "LDA": 119}, "C44_GPa": {"r²SCAN+rVV10": 77, "r²SCAN": 78, "PBEsol": 69, "LDA": 71}, "sound_speed_along_c_km_per_s": {"r²SCAN+rVV10": 8.55, "r²SCAN": 8.53, "PBEsol": 8.25, "LDA": 8.36}, "gap_eV": {"r²SCAN+rVV10": 1.71, "r²SCAN": 1.71, "PBEsol": 1.42, "LDA": 1.41, "HSE06": 2.55}, "lattice_constants_A": {"r²SCAN+rVV10": [3.121, 5.181], "r²SCAN": [3.125, 5.19], "PBEsol": [3.13, 5.192], "LDA": [3.105, 5.145]}, "what_explains_them_in_r²SCAN+rVV10": {"c_over_a": 1.66, "mean_u": 0.3752, "least_and_most_buckling_of_a_column_A": [0.49, 0.77], "volume_per_cation_site_A3": 21.85, "density_g_per_cm3": 4.526, "by_element": {"Al": {"coordination": 3.9, "bond_A": 1.874, "bader_charge_e": 2.5, "born_charge_11_33_e": [2.62, 2.68], "shift_against_N_pm_per_MV_per_cm": 0.22, "shift_against_N_pm_per_percent_of_strain": 0.68}, "Ta": {"coordination": 3.9, "bond_A": 1.933, "bader_charge_e": 2.49, "born_charge_11_33_e": [3.84, 4.39], "shift_against_N_pm_per_MV_per_cm": 0.23, "shift_against_N_pm_per_percent_of_strain": 1.64}, "Mg": {"coordination": 3.9, "bond_A": 2.015, "bader_charge_e": 1.69, "born_charge_11_33_e": [1.83, 2.02], "shift_against_N_pm_per_MV_per_cm": 0.24, "shift_against_N_pm_per_percent_of_strain": 1.07}, "N": {"coordination": 3.8, "bond_A": 1.909, "bader_charge_e": -2.29, "born_charge_11_33_e": [-2.57, -2.73]}}, "mean_stress_in_the_plane_GPa": -11.3, "effective_polar_frequency_11_33_per_cm": [639, 582], "ions'_part_of_the_permittivity_33": {"linear": 5.21, "between fields of ±1 MV/cm": 5.21}, "with_the_ions_clamped": {"e33_C_per_m2": -0.62, "C33_GPa": 457}, "ions'_part_of_e33_C_per_m2": {"linear": 1.88, "between strains of ±0.5%": 1.88}}}}, "changes": {"from": "AlN with Mg on 25% of the cation sites and Ta on 12.5% of the cation sites, as a (0001) film at 0% biaxial strain", "the wurtzite phase's static permittivity along c": {"r²SCAN+rVV10": -0.9, "r²SCAN": -0.87, "PBEsol": -1.02, "LDA": -1.02, "methods_agree_on_the_sign": "yes"}, "the wurtzite phase's e33, in C/m²": {"r²SCAN+rVV10": -0.79, "r²SCAN": -0.78, "PBEsol": -0.84, "LDA": -0.86, "methods_agree_on_the_sign": "yes"}, "the wurtzite phase's d33 with its plane clamped, in pm/V": {"r²SCAN+rVV10": -4.8, "r²SCAN": -4.57, "PBEsol": -5.74, "LDA": -5.89, "methods_agree_on_the_sign": "yes"}, "the wurtzite phase's thickness coupling kt², in %": {"r²SCAN+rVV10": -10.1, "r²SCAN": -9.6, "PBEsol": -11.4, "LDA": -12.3, "methods_agree_on_the_sign": "yes"}, "the wurtzite phase's C33, in GPa": {"r²SCAN+rVV10": 80, "r²SCAN": 79, "PBEsol": 78, "LDA": 84, "methods_agree_on_the_sign": "yes"}}, "r²SCAN+rVV10_structure_of_the_wurtzite_phase": {"cell_A": [[9.363, 0.0, 0.0], [0.0, 10.812, 0.0], [0.0, 0.0, 10.361]], "fractional_positions": {"Al": "0.9970 0.0019 0.9856; 0.1664 0.2505 0.9912; 0.9918 0.0026 0.5050; 0.1653 0.2559 0.4996; 0.9915 0.1675 0.7527; 0.1559 0.4204 0.7573; 0.9972 0.6626 0.2506; 0.1681 0.9242 0.2489; 0.9957 0.4901 0.5041; 0.9863 0.6624 0.7477; 0.1579 0.9253 0.7586; 0.3383 0.1665 0.2578; 0.5056 0.4086 0.2535; 0.5047 0.2509 0.4902; 0.3358 0.4895 0.9986; 0.5116 0.7516 0.9893; 0.5044 0.9280 0.2591; 0.5056 0.9167 0.7567; 0.8262 0.2503 0.9850; 0.6639 0.1623 0.2539; 0.6661 0.9999 0.4998; 0.8287 0.2517 0.5046; 0.6711 0.1628 0.7495; 0.8300 0.4170 0.7494; 0.6664 0.4965 0.9910; 0.8296 0.9202 0.2554; 0.6731 0.4930 0.5044; 0.8296 0.7539 0.5035; 0.6721 0.6626 0.7564; 0.8313 0.9187 0.7514", "Ta": "0.9988 0.1669 0.2447; 0.1643 0.7518 0.4910; 0.3329 0.1664 0.7439; 0.3331 0.6656 0.2368; 0.3240 0.6701 0.7690; 0.6744 0.6655 0.2455", "Mg": "0.1626 0.4164 0.2541; 0.9987 0.5006 0.9979; 0.1554 0.7581 0.0015; 0.3373 0.9988 0.0031; 0.5064 0.2501 0.0034; 0.3392 0.0032 0.4940; 0.5075 0.4164 0.7574; 0.3364 0.4890 0.5034; 0.5101 0.7497 0.5067; 0.6698 0.0003 0.9980; 0.8367 0.4160 0.2518; 0.8448 0.7513 0.9869", "N": "0.9984 0.9961 0.1855; 0.1713 0.2377 0.1781; 0.9981 0.1658 0.4372; 0.1553 0.4139 0.4480; 0.9985 0.0045 0.6846; 0.1572 0.2527 0.6867; 0.9996 0.1710 0.9369; 0.1763 0.4099 0.9355; 0.0002 0.5116 0.1915; 0.1597 0.7565 0.2060; 0.9935 0.6651 0.4419; 0.1502 0.9185 0.4332; 0.9966 0.4994 0.6864; 0.1592 0.7592 0.6799; 0.0115 0.6637 0.9152; 0.1595 0.9271 0.9330; 0.3344 0.0008 0.2067; 0.5015 0.2458 0.2037; 0.3294 0.1812 0.4400; 0.5156 0.4146 0.4344; 0.3319 0.9922 0.6954; 0.5050 0.2413 0.6762; 0.3275 0.1718 0.9248; 0.5004 0.4240 0.9489; 0.3447 0.4975 0.1873; 0.5040 0.7593 0.1841; 0.3331 0.6674 0.4246; 0.5126 0.9166 0.4350; 0.3197 0.5097 0.7019; 0.4970 0.7442 0.7038; 0.3407 0.6624 0.9579; 0.5012 0.9063 0.9314; 0.6695 0.9998 0.2000; 0.8291 0.2391 0.1775; 0.6720 0.1649 0.4390; 0.8337 0.4117 0.4487; 0.6658 0.9975 0.6838; 0.8334 0.2491 0.6859; 0.6725 0.1691 0.9239; 0.8236 0.4116 0.9302; 0.6591 0.5019 0.1820; 0.8413 0.7565 0.1971; 0.6810 0.6577 0.4314; 0.8354 0.9168 0.4402; 0.6760 0.5075 0.6830; 0.8279 0.7533 0.6836; 0.6653 0.6606 0.9381; 0.8432 0.9232 0.9259"}}, "run_times": ["one phase's search with PET-MAD, and its r²SCAN+rVV10 relaxations in our DFT code, 2 runs (96 atoms): 169 to 267 s each on 8 vCPUs (AMD EPYC).", "one phase's r²SCAN+rVV10 relaxations in our DFT code as a clamped film, with starts and steps from PET-MAD (96 atoms): 176 s on 8 vCPUs (AMD EPYC).", "r²SCAN+rVV10 relaxations and responses to fields and strains, for 1 phase, in our DFT code (96 atoms): 3,206 s on 16 vCPUs (Intel Xeon).", "the phases relaxed again in r²SCAN, in our DFT code, with steps from PET-MAD (96 atoms): 93 s on 8 vCPUs (Intel Xeon).", "r²SCAN relaxations and responses to fields and strains, for 1 phase, in our DFT code (96 atoms): 794 s on 16 vCPUs (Intel Xeon).", "the phases relaxed again in PBEsol, in our DFT code, with steps from PET-MAD (96 atoms): 75 s on 8 vCPUs (Intel Xeon).", "PBEsol relaxations and responses to fields and strains, for 1 phase, in our DFT code (96 atoms): 743 s on 16 vCPUs (Intel Xeon).", "the phases relaxed again in LDA, in our DFT code, with steps from PET-MAD (96 atoms): 171 s on 8 vCPUs (Intel Xeon).", "LDA relaxations and responses to fields and strains, for 1 phase, in our DFT code (96 atoms): 627 s on 16 vCPUs (Intel Xeon).", "HSE06 single points in our DFT code, with a search for lower electronic states (96 atoms): 150 s on 16 vCPUs (AMD EPYC)."]}